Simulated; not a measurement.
{"formula": "Zr8MoSn2", "space_group": "Immm", "property": "relaxed structure and formation energy", "method": {"name": "r²SCAN", "program": "dft", "known_error": "On alloys and other crystals with few anions or none in our tests, it missed measured formation enthalpies by 0.05 eV per atom and volumes by 1.5% on average. Its competing phases and elements may have used any of our builds. Put on one zero, their energies agreed within 0.13 meV per atom in nine of ten, but about one magnetic run in fifty ended in another state."}, "notes": ["A learned potential took the relaxation's first steps, and DFT finished it. No distortion of lower symmetry was looked for, except any that an order of spins or orbitals brings, so the crystal may be unstable against one.", "The values with spin–orbit coupling rest on a further run, with no atom moved and the spins started along c. All the others leave it out.", "The hull is built from a list of measured and predicted phases of these elements, in the same method. Most of those were relaxed by a learned potential and then loosely by DFT, which in a few left the potential's cell as it was.", "In our tests the cohesive energies of 22 transition metals missed by 0.4 eV per atom on average, and a compound carries its elements' errors in proportion.", "The states at the Fermi level are averaged over about 0.1 eV.", "A label such as Zr1 counts that element's sites, in the structure's order.", "The formation energy is relative to ω-Zr (lower in r²SCAN than its usual form), bcc Mo and grey Sn.", "Our list of phases has no other structure of this formula, so none was compared.", "r²SCAN puts grey tin, the reference for Sn, about 0.1 eV per atom too far below white tin, the metal (against the real difference in Mehl et al., arXiv:2010.07168). So a metal's formation energy can be about 0.1 eV too high for each Sn atom, as our fit to measured intermetallics also finds, with a wide scatter. That changes its energy above the hull only where elemental Sn is a competing phase."], "caution": "Some of these results are doubtful; see the notes after them.", "values": {"formation_energy_eV_per_atom": -0.242, "energy_above_hull_meV_per_atom": 83, "cohesive_energy_eV_per_atom": 5.48, "band_gap_eV": 0.0, "states_at_fermi_level_per_eV_per_atom": 0.95, "unenhanced_sommerfeld_coefficient_mJ_per_K2_per_mol_of_atoms": 2.23, "density_g_per_cm3": 7.21, "volume_Å3_per_atom": 22.27, "magnetic_order": "ferromagnetic", "kind_of_order_is_decided_in_this_method": false, "net_moment_μB_per_formula_unit": 0.49, "formation_energy_with_spin_orbit_eV_per_atom": -0.242, "band_gap_with_spin_orbit_eV": 0.0, "dimensions_of_bonding": 3, "is_polar": false, "nearest_neighbours_Å": {"Zr–Mo": 2.63, "Zr–Zr": 3.04, "Zr–Sn": 3.08}, "neighbours": {"Zr1": "8 Zr at 3.04 to 3.39 Å, 2 Mo at 3.06 Å and 2 Sn at 3.14 Å", "Zr2": "8 Zr (2 at 3.04, 2 at 3.14 and 4 at 3.15 Å), 4 Sn (2 at 3.24 and 2 at 3.34 Å) and 2 Mo at 3.59 Å", "Zr3": "1 Mo at 2.63 Å, 3 Sn (2 at 3.08 and 1 at 3.11 Å) and 7 Zr at 3.14 to 3.53 Å", "Mo": "12 Zr (4 at 2.63, 4 at 3.06 and 4 at 3.59 Å)", "Sn": "12 Zr at 3.08 to 3.34 Å [anticuboctahedron]"}, "lowest_mixture_of_other_formulas": [{"formula": "Zr5Sn3", "space_group": "P6_3/mcm", "share_of_atoms": 0.485, "formation_energy_eV_per_atom": -0.633, "structure_is_from": "the Materials Project"}, {"formula": "Zr", "share_of_atoms": 0.379}, {"formula": "ZrMo2", "space_group": "Fd-3m", "share_of_atoms": 0.136, "formation_energy_eV_per_atom": -0.13, "structure_is_from": "the Materials Project"}], "energy_above_that_mixture_meV_per_atom": 83}, "structure": {"cell": {"a": 5.105, "b": 6.666, "c": 14.397}, "sites": [["Zr", "4g", 0, 0.2543, 0], ["Zr", "4i", 0, 0, 0.1754], ["Zr", "8l", 0, 0.2356, 0.364], ["Mo", "2b", 0, 0.5, 0.5], ["Sn", "4j", 0.5, 0, 0.3136]], "relaxed_in": "r²SCAN", "before_relaxation": {"source": "a calculated one from the Alexandria database", "space_group": "Immm", "cell": {"a": 5.105, "b": 6.661, "c": 14.486}, "sites": [["Zr", "4g", 0, 0.2548, 0], ["Zr", "4i", 0, 0, 0.1751], ["Zr", "8l", 0, 0.2362, 0.3631], ["Mo", "2b", 0, 0.5, 0.5], ["Sn", "4j", 0.5, 0, 0.3135]]}}, "notes_on_the_results": {"notes": ["The magnetic order is undecided, since the lowest states are too close to rank with confidence. DFT often gives a metal weak moments that the real one lacks, so this one's may not be real.", "Its states at the Fermi level have no value with spin–orbit coupling, since the ground state and the further runs with it and without it don't all have the same net moment, which may or may not be the coupling's doing."]}, "run_times": {"relaxation_and_ground_state": ["The learned potential PET-MAD, first guess at the structure, which DFT may not use (11 atoms): 10 s on 4 vCPUs (Intel Xeon).", "r²SCAN single point, 7 runs (11 atoms): from 11 s (144 k-points, light settings) to 38 s (144 k-points, spin-polarised, light settings) on 4 vCPUs (AMD EPYC), summing to 3.0 min.", "r²SCAN single point, 3 runs (11 atoms): from 9 s (432 k-points) to 31 s (432 k-points, spin-polarised) on 16 vCPUs (AMD EPYC), summing to 58 s.", "r²SCAN relaxation (11 atoms, 160 k-points, 5 steps): 10 s on 16 vCPUs (AMD EPYC).", "r²SCAN single point with band energies (11 atoms, 432 k-points, bands at 162 k-points, spin-polarised): 48 s on 16 vCPUs (AMD EPYC).", "r²SCAN single point with density of states, 2 runs (11 atoms, 72 k-points, 576-point k-mesh for the density of states, spin-polarised): 22 to 23 s each on 16 vCPUs (AMD EPYC).", "r²SCAN+SOC single point with density of states (11 atoms, 72 k-points, 576-point k-mesh for the density of states): 70 s on 16 vCPUs (AMD EPYC).", "Together these used 74 vCPU-minutes."]}}